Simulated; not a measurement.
{"title": "CH₃* + H* → CH₄(g), at two neighbouring atoms of a step's edge (C–CH₃ and C–H) on otherwise H-covered 4H-SiC(0001) with bilayer steps", "sort": "recombinative desorption", "process": "epitaxy on 4H-SiC from the vapour, or its doping, pretreatment or contamination", "equation": "CH₃* + H* → CH₄(g)", "surface": "H-covered 4H-SiC(0001) with bilayer steps: the face that ends in Si, with a strip of the top bilayer, four zigzag chains wide, that runs along ⟨11-20⟩ and repeats every eight. The slab is two atomic layers thinner between the strips. The site is at the edge that ends in atoms with one dangling bond each. At the other edge, a top atom of Si is bonded to the lower terrace, and one of C bears two H. The terraces are far narrower than an off-axis wafer's, and only one of the polytype's two sorts of bilayer is on top. Each dangling bond bears H, except at the reacting site. The site is two neighbouring atoms of a step's edge (C and C), of which the first bears CH₃ and the second H. In the equation, * marks a group on the surface.", "series": [{"series": "recombinative desorption, as the face changes (reaction: CH₃* + H* → CH₄(g); crystal: 4H-SiC; cover of the other sites: H)", "what_changes": "the face", "here": "(0001) with bilayer steps, at two neighbouring atoms of a step's edge (C–CH₃ and C–H)"}, {"series": "recombinative desorption, as the reaction changes (crystal: 4H-SiC; face: (0001) with bilayer steps; cover of the other sites: H; site: two neighbouring atoms of a step's edge)", "what_changes": "the reaction", "here": "CH₃* + H* → CH₄(g), at two neighbouring atoms of a step's edge (C–CH₃ and C–H)"}, {"series": "recombinative desorption, as the site changes (reaction: CH₃* + H* → CH₄(g); crystal: 4H-SiC; face: (0001) with bilayer steps; cover of the other sites: H)", "what_changes": "the site", "here": "at two neighbouring atoms of a step's edge (C–CH₃ and C–H)"}], "method": {"slab": "The slab has 6 atomic layers, and was built at the bulk's r²SCAN+rVV10 lattice constants. Its lowest two layers are held, as is the underside's ending of H. The top's reconstruction and cover were chosen, and weren't tested against others. For this record DFT relaxed all but the 96 held atoms of the slab's 227 (Si₈₀C₈₁H₆₆), in a periodic cell of 12.30 by 21.30 Å at 90° (2.62 nm²) that is 22.5 Å high.", "dft": "Plane-wave PAW DFT in our DFT code, with a cutoff of 510 eV (around which the plane waves fade out), the single k-point (0.25, 0.25), Gaussian smearing of 0.02 eV and a dipole correction. Each gas is one molecule in a box, at the same cutoff. Structures were converged on r²SCAN+rVV10's own forces, to 0.03 eV/Å unless a doubt says otherwise, by our optimiser, in which a learned potential only chooses the next point. Each energy is then a single point with a search for lower electronic states, magnetic ones included. The values in HSE06-D3(BJ), rev-vdW-DF2, RPBE and ωB97M-V are such single points on r²SCAN+rVV10's structures, and not those methods' own minima or saddles. RPBE has no dispersion term, so can put a state that dispersion binds, as it does a large adsorbed molecule, far too high.", "search": "Paths were searched with the potential PET-MAD (PET-MAD-S 1.6, learned from r²SCAN without spin), with D3(BJ) added. From 1 choice of reacting atoms it relaxed 95 poses with the bonds half made, tried to climb from 3 of them to saddles, and drove the bonds from 10 other starts, and found 9 paths, repeats included. 3 of the lowest paths were then tried in DFT. The record gives one that runs downhill from the gas if there is one, and otherwise the lowest, preferring those without side reactions. Each saddle has a negative curvature in DFT, and was followed down on both sides. A lower path, or another reaction altogether, may exist.", "zero_point_terms": "They are harmonic, from the vibrations of 15 atoms at and around the reacting bonds, with all the others held. Each is for r²SCAN+rVV10's own states, and needn't suit a method whose value is between others.", "warnings": "The optimiser's points go through the program's interface for dynamics, which can warn of a trajectory's energy whenever the search jumps to an unrelated structure. A real change of electronic state at a given structure shows against its single point, and is then listed as a doubt."}, "known_errors": ["This sort of step missed our check against measurements. Against 6 measured barriers to the desorption of H₂ from Si, Ge and diamond, and of HCl and HBr from Ge, with zero-point terms added and the lowest of our mechanisms for each, r²SCAN+rVV10 was off by 0.33 eV on average (15% of their mean size), and too high in 4. On the same structures the error was 0.34 eV (15%) in HSE06-D3(BJ), 0.43 eV (19%) in rev-vdW-DF2, 0.49 eV (21%) in RPBE. Of 8 differences over 0.3 eV between those cases, r²SCAN+rVV10 had the right sign in 8, and was off by 0.63 eV (39%) on average. Most of the references rest on desorption peaks with an assumed prefactor, and are uncertain by about 15%. The largest misses, on diamond, are each for one mechanism. ", "In 94 random steps of this kind, a second search with two to four times the tries found a path more than 0.1 eV lower, or one with no barrier, in 6, where barriers averaged 1.0 eV. Six slower ones hadn't ended, and neither search can find a mechanism that wasn't among its routes.", "On our structures, mostly of non-metals, VASP's single points repeated 133 of r²SCAN+rVV10's barriers to 0.008 eV on average (1% of their mean size), and 159 reaction energies to 0.012 eV (1%). A finer k-mesh moved such values by under 0.01 eV on average (under 1%), and by 0.17 eV at most.", "Energies are electronic ones, extrapolated to no smearing, with no zero-point, thermal or entropy terms and no spin–orbit coupling. They hold for this slab and coverage, and the slab's size wasn't varied for this case."], "doubts": ["Some of these results are doubtful; see the notes after them."], "reacting_bonds": {"site_and_mechanism": "the two groups join and leave", "bonds_to_form": ["C224–H223"], "bonds_to_break": ["C30–C224", "C31–H223"]}, "outcome": "One saddle was found on the path.", "values": [{"quantity": "barrier, for a part of the step", "definition": "The energy of the saddle less that of the surface before the step.", "eV": {"r²SCAN+rVV10": 3.47, "HSE06-D3(BJ)": 3.78, "rev-vdW-DF2": 3.6, "RPBE": 3.34, "ωB97M-V": 4.08}, "agreement": "The slab's 4 methods with dispersion span 0.61 eV, or 18% of r²SCAN+rVV10's value.", "zero_point_term_to_add_eV": {"r²SCAN+rVV10": -0.28}}, {"quantity": "reverse barrier, for a part of the step", "definition": "The energy of the saddle less that of the path's end.", "eV": {"r²SCAN+rVV10": 0.68, "HSE06-D3(BJ)": 0.69, "rev-vdW-DF2": 0.64, "RPBE": 0.87, "ωB97M-V": 0.78}, "agreement": "The slab's 4 methods with dispersion span 0.14 eV, or 21% of r²SCAN+rVV10's value.", "zero_point_term_to_add_eV": {"r²SCAN+rVV10": -0.13}}, {"quantity": "reaction energy", "definition": "The energy of the products apart less that of the surface before the step. It's negative where the step releases energy. The surface after is the lowest of 2 relaxed forms.", "eV": {"r²SCAN+rVV10": 2.93, "HSE06-D3(BJ)": 3.27, "rev-vdW-DF2": 3.1, "RPBE": 2.39, "ωB97M-V": 3.46}, "agreement": "The slab's 4 methods with dispersion agree on the sign, and span 0.53 eV, or 18% of r²SCAN+rVV10's value. RPBE, without dispersion, has the same sign as r²SCAN+rVV10.", "zero_point_term_to_add_eV": {"r²SCAN+rVV10": -0.16}}, {"quantity": "reaction energy before anything leaves", "definition": "The energy of the path's end less that of the surface before the step.", "eV": {"r²SCAN+rVV10": 2.8, "HSE06-D3(BJ)": 3.09, "rev-vdW-DF2": 2.96, "RPBE": 2.46, "ωB97M-V": 3.29}, "agreement": "The slab's 4 methods with dispersion agree on the sign, and span 0.49 eV, or 18% of r²SCAN+rVV10's value. RPBE, without dispersion, has the same sign as r²SCAN+rVV10.", "zero_point_term_to_add_eV": {"r²SCAN+rVV10": -0.15}}, {"quantity": "desorption energy of what leaves", "definition": "The energy of the products apart less that of the path's end. It includes the surface's relaxation afterwards, and no barrier to it was searched for.", "eV": {"r²SCAN+rVV10": 0.13, "HSE06-D3(BJ)": 0.18, "rev-vdW-DF2": 0.14, "RPBE": -0.08, "ωB97M-V": 0.17}, "agreement": "The slab's 4 methods with dispersion agree on the sign, and span 0.05 eV, or 38% of r²SCAN+rVV10's value. RPBE, without dispersion, has the opposite sign to r²SCAN+rVV10.", "zero_point_term_to_add_eV": {"r²SCAN+rVV10": -0.01}}], "notes": ["Where two minima follow each other on the path, the saddle between them wasn't located. They can differ in conformation or in bonding.", "No rate is given, since the barrier or the vibrations that were calculated don't support one."], "states": {"about": "All of these are r²SCAN+rVV10's, unless a key names another method. An atom's number is its place in the cell, and a bonded neighbour is any atom within about 1.3 times the sum of the covalent radii, which at a saddle can be a mere contact. Energies count from the surface before the step, with any arriving gas far away. An imaginary wavenumber is from DFT's curvature along a direction that the optimiser's model gave, so its size is a lower limit. Stiff vibrations are the harmonic ones above 1300 cm⁻¹, of the atoms around the reacting bonds alone. Bader's charges are left out where their basins were doubtful, and on a slab with covalent bonds between like atoms, where their signs can mislead. Löwdin's are on another scale, and are too positive by the electrons that their orbitals miss, as their mean shows. Atoms' moments are Hirshfeld's. A slab's gap and edges are those of the whole thin slab at its k-points, surface states and underside included, so they aren't the material's own. Those points omit Γ, so they can overstate even the slab's gap, and serve only to compare states. Where a molecule has no bound empty level, its LUMO is a state of its box. The dipole is the whole cell's, and is positive where its positive end is on top.", "in_order": [{"state": "the surface before the step", "is": "a minimum", "energy_eV": 0.0, "lengths_Å": {"C224–H223": 3.13, "C30–C224": 1.56, "C31–H223": 1.1}, "bonded_neighbours_Å": {"C30": "C224 1.56, Si14 1.88, Si15 1.88, Si46 1.92", "C31": "H223 1.10, Si16 1.87, Si47 1.88, Si15 1.88", "H223": "C31 1.10", "C224": "H227 1.09, H225 1.09, H226 1.09, C30 1.56"}, "loewdin_charges_e": {"C30": -0.73, "C31": -0.94, "H223": 0.21, "C224": -0.44, "mean of all atoms": 0.04}, "gap_eV": {"r²SCAN+rVV10": 3.36, "HSE06-D3(BJ)": 3.98}, "band_edges_from_the_vacuum_eV": {"r²SCAN+rVV10": {"highest_filled": -5.92, "lowest_empty": -2.56}, "HSE06-D3(BJ)": {"highest_filled": -6.31, "lowest_empty": -2.32}}, "dipole_e_Å": -2.35}, {"state": "the path's start", "is": "a minimum", "energy_eV": 0.0, "lengths_Å": {"C224–H223": 3.14, "C30–C224": 1.56, "C31–H223": 1.1}}, {"state": "intermediate 1", "is": "a minimum", "energy_eV": 3.04, "lengths_Å": {"C224–H223": 2.49, "C30–C224": 4.55, "C31–H223": 1.1}}, {"state": "the saddle", "is": "a saddle", "energy_eV": 3.47, "lengths_Å": {"C224–H223": 1.41, "C30–C224": 4.07, "C31–H223": 1.32}, "angles_deg": {"C30–C224–H223": 51, "C31–H223–C224": 164}, "imaginary_wavenumber_per_cm": 1527, "stiff_vibrations_per_cm": [1413, 1414, 2166, 2174, 2181, 3069, 3206, 3223], "bonded_neighbours_Å": {"C30": "Si14 1.85, Si15 1.85, Si46 1.85", "C31": "H223 1.32, Si15 1.86, Si16 1.86, Si47 1.87", "H223": "C31 1.32", "C224": "H227 1.08, H225 1.08, H226 1.08"}, "loewdin_charges_e": {"C30": -0.78, "C31": -0.88, "H223": 0.18, "C224": -0.53, "mean of all atoms": 0.04}, "moments_muB": {"cell": -2.0, "C30": -0.61, "C224": -0.44, "C31": -0.29}, "gap_eV": {"r²SCAN+rVV10": 1.29, "HSE06-D3(BJ)": 2.02}, "dipole_e_Å": -2.34}, {"state": "intermediate 2", "is": "a minimum", "energy_eV": 2.8, "lengths_Å": {"C224–H223": 1.09, "C30–C224": 4.71, "C31–H223": 2.59}}, {"state": "the path's end", "is": "a minimum", "energy_eV": 2.8, "lengths_Å": {"C224–H223": 1.09, "C30–C224": 4.89, "C31–H223": 2.65}, "bonded_neighbours_Å": {"C30": "Si15 1.84, Si14 1.84, Si46 1.85", "C31": "Si15 1.84, Si16 1.84, Si47 1.85", "H223": "C224 1.09", "C224": "H225 1.09, H227 1.09, H226 1.09, H223 1.09"}, "loewdin_charges_e": {"C30": -0.78, "C31": -0.78, "H223": 0.18, "C224": -0.64, "mean of all atoms": 0.04}, "moments_muB": {"cell": -2.0, "C30": -0.61, "C31": -0.6}, "gap_eV": {"r²SCAN+rVV10": 1.61, "HSE06-D3(BJ)": 2.3}, "dipole_e_Å": -2.4}, {"state": "the surface after the step", "is": "a minimum", "stiff_vibrations_per_cm": [2179, 2181, 2191], "bonded_neighbours_Å": {"C30": "Si15 1.84, Si14 1.85, Si46 1.85", "C31": "Si15 1.84, Si16 1.85, Si47 1.85"}, "loewdin_charges_e": {"C30": -0.78, "C31": -0.78, "mean of all atoms": 0.04}, "moments_muB": {"cell": -2.0, "C31": -0.61, "C30": -0.61, "Si15": -0.11}, "gap_eV": {"r²SCAN+rVV10": 1.61, "HSE06-D3(BJ)": 2.29}, "band_edges_from_the_vacuum_eV": {"r²SCAN+rVV10": {"highest_filled": -5.94, "lowest_empty": -4.33}, "HSE06-D3(BJ)": {"highest_filled": -6.31, "lowest_empty": -4.03}}, "dipole_e_Å": -2.42}, {"state": "the leaving gas", "is": "a molecule of CH₄", "lengths_Å": {"C224–H223": 1.09}, "bonded_neighbours_Å": {"H223": "C224 1.09", "C224": "H225 1.09, H226 1.09, H223 1.09, H227 1.09"}, "loewdin_charges_e": {"H223": 0.21, "C224": -0.65, "mean of all atoms": 0.04}, "homo_lumo_gap_eV": {"r²SCAN+rVV10": 9.73, "HSE06-D3(BJ)": 10.18}}]}, "structures": {"about": "Positions in Å of the reacting groups and the atoms that hold them, with the vacuum along +z. The slab is periodic in its plane, so two bonded atoms may be printed a cell apart. The minima and saddles are r²SCAN+rVV10's.", "the path's start": "Si14 3.07 8.72 12.75; Si15 6.15 8.72 12.75; Si16 9.22 8.76 12.75; C30 4.61 9.65 12.21; C31 7.68 9.62 12.13; Si46 4.61 9.77 10.30; Si47 7.68 9.74 10.25; H223 7.67 10.63 12.56; C224 4.60 10.89 13.16; H225 3.70 11.50 13.05; H226 4.65 10.56 14.20; H227 5.44 11.56 12.99", "the saddle": "Si14 3.06 8.78 12.76; Si15 6.16 8.77 12.76; Si16 9.23 8.76 12.75; C30 4.61 9.50 12.06; C31 7.69 9.61 12.12; Si46 4.61 9.75 10.23; Si47 7.69 9.76 10.26; H223 7.66 10.72 12.84; C224 7.55 11.66 13.89; H225 6.48 11.66 14.08; H226 8.15 11.20 14.67; H227 7.94 12.58 13.48", "the path's end": "Si14 3.06 8.78 12.76; Si15 6.15 8.79 12.77; Si16 9.24 8.78 12.76; C30 4.61 9.51 12.06; C31 7.69 9.50 12.06; Si46 4.61 9.75 10.23; Si47 7.69 9.75 10.23; H223 7.77 11.63 13.62; C224 7.89 12.08 14.61; H225 7.05 11.79 15.24; H226 8.82 11.72 15.06; H227 7.92 13.16 14.51"}, "notes_on_the_results": {"doubts": ["C30–C224 parted between the path's start and intermediate 1, where no saddle was located, so the saddles given are those of other parts of the step.", "Intermediate 1 lies 3.04 eV above the path's start. No path up to it was converged, so a higher saddle may lie there.", "The total spin changes between intermediate 1 and the saddle. The crossing between the spin states wasn't calculated, and may lie higher or slow the step.", "The program warned of the electronic state or energy of intermediate 2 (changed order).", "The program warned of the electronic state or energy of the path's end (changed order)."]}, "run_times": ["relaxations with the learned potential PET-MAD and D3(BJ) (227 atoms): 56 s on 8 vCPUs (AMD EPYC).", "search for the step's paths with the learned potential PET-MAD and D3(BJ) (227 atoms): 5,395 s on 16 vCPUs (AMD EPYC).", "r²SCAN+rVV10 relaxation in our DFT code, with the learned potential PET-MAD choosing the steps, 4 runs (222 to 227 atoms): 60 to 302 s each on 16 vCPUs (AMD EPYC).", "r²SCAN+rVV10 single point in our DFT code, with a search for lower electronic states, 13 runs (222 to 227 atoms): 134 to 706 s each on 16 vCPUs (AMD EPYC, Intel Xeon).", "r²SCAN+rVV10 search for saddles and their ends in our DFT code, with the learned potential PET-MAD choosing the steps, 2 runs (227 atoms): 1,825 to 17,018 s each on 16 vCPUs (AMD EPYC, Intel Xeon).", "r²SCAN+rVV10 relaxation of a molecule in our DFT code, with the learned potential PET-MAD choosing the steps (5 atoms): 33 s on 8 vCPUs (Intel Xeon).", "r²SCAN+rVV10 single point of a molecule in our DFT code, with a search for lower electronic states (5 atoms): 15 s on 8 vCPUs (AMD EPYC).", "rev-vdW-DF2 single point of a molecule in our DFT code, with a search for lower electronic states (5 atoms): 15 s on 8 vCPUs (AMD EPYC).", "RPBE single point of a molecule in our DFT code, with a search for lower electronic states (5 atoms): 12 s on 8 vCPUs (Intel Xeon).", "HSE06-D3(BJ) single point of a molecule in our DFT code, with a search for lower electronic states (5 atoms): 16 s on 8 vCPUs (AMD EPYC).", "ωB97M-V single point of a molecule in our DFT code, with a search for lower electronic states (5 atoms): 56 s on 8 vCPUs (Intel Xeon).", "rev-vdW-DF2 single point in our DFT code, with a search for lower electronic states (227 atoms): 89 s on 16 vCPUs (AMD EPYC).", "RPBE single point in our DFT code, with a search for lower electronic states (227 atoms): 199 s on 16 vCPUs (Intel Xeon).", "HSE06-D3(BJ) single point in our DFT code, with a search for lower electronic states (227 atoms): 27 s on one H200.", "ωB97M-V single point in our DFT code, with a search for lower electronic states (227 atoms): 231 s on one H200.", "rev-vdW-DF2 single points on 3 structures in our DFT code, with a search for lower electronic states (227 atoms): 576 s on 16 vCPUs (AMD EPYC).", "RPBE single points on 3 structures in our DFT code, with a search for lower electronic states (227 atoms): 417 s on 16 vCPUs (AMD EPYC).", "HSE06-D3(BJ) single points on 3 structures in our DFT code, with a search for lower electronic states (227 atoms): 69 s on one H200.", "ωB97M-V single points on 3 structures in our DFT code, with a search for lower electronic states (227 atoms): 287 s on one H200.", "r²SCAN+rVV10 force constants by finite differences in our DFT code, 4 runs (222 to 227 atoms): 1,610 to 11,104 s each on 16 vCPUs (AMD EPYC, Intel Xeon).", "r²SCAN+rVV10 force constants by finite differences in our DFT code (5 atoms): 67 s on 8 vCPUs (AMD EPYC)."]}